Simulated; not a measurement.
{"title": "Selective deposition: the packing of a layer of benzotriazole on amorphous HfO₂ with 6.7 OH per nm²", "series": [{"series": "Selective deposition: a layer of benzotriazole on each surface", "what_changes": "the surface"}, {"series": "Selective deposition: a layer of each inhibitor on amorphous HfO₂ with 6.7 OH per nm²", "what_changes": "the inhibitor"}], "layer": "a layer of C₆H₄N₃ from benzotriazole, held by N–Hf bonds, in place of some of the face's OH", "equation": "benzotriazole + OH* → C₆H₄N₃* + H₂O", "notation": "A star marks what is bound to the surface.", "method": {"slab": "The slab was cut from a glass that the learned potential PET-MAD-S 1.6 quenched from the melt, and that r²SCAN+rVV10 relaxed to zero stress. Its lower part is held, and carries three split water molecules. That potential placed the water, and annealed the slab, and r²SCAN+rVV10 then chose among several forms. For this record DFT relaxed all but the 49 held atoms of the slab's 105 (Hf₂₈H₁₄O₆₃), in a periodic cell of 11.05 by 10.82 Å at 92° (1.19 nm²) that is 32.5 Å high.", "dft": "Plane-wave PAW DFT, with a cutoff of 540 eV (around which the plane waves fade out), the Γ point alone, Gaussian smearing of 0.01 eV and a dipole correction. Each gas is one molecule in a box, at the same cutoff. Structures were converged on r²SCAN+rVV10's own forces, nearly always to 0.04 eV/Å, and to 0.1 unless a doubt says otherwise, by our optimiser, in which a learned potential only chooses the next point. Each energy is then a single point with a search for lower electronic states, magnetic ones included. The values in HSE06-D3(BJ), optB88-vdW, rev-vdW-DF2 and ωB97M-V are such single points on r²SCAN+rVV10's structures, and not those methods' own minima or saddles.", "form": "Its form is the product of a first reaction on the clean face: condensation of its N–H with the face's O–H group. Our rule on r²SCAN+rVV10's rates picked it as the likeliest to last, of the forms that were calculated.", "search": "Molecules were added one at a time, from 477 starts in all, which the potential PET-MAD (PET-MAD-S 1.6, learned from r²SCAN without spin), with D3(BJ) added, relaxed and ranked. In that search each took the lowest site that was left, and the earlier ones kept theirs, though DFT may have preferred other sites at each coverage. The best were also annealed from 450 K with a second learned potential. At each listed coverage DFT took a few steps from the best few of each search, and relaxed the lowest. A lower packing may exist."}, "known_errors": ["This method's transition states missed our check against measurements: r²SCAN+rVV10 put 18 of 19, mostly of small molecules on silicon and metals, lower against the gas than experiments do, and was off by 0.38 eV on average (76% of their mean size, or 3.7 decades in a rate at 250 °C), and rev-vdW-DF2 by 0.30 eV (59%). A second check judged r²SCAN+rVV10's mean errors by pass marks that we fixed beforehand. Its measurements are mostly of small molecules, and its desorptions mostly of weakly bound ones, near 200 K. The 55 free-energy barriers to desorption from metals were 22% off, mostly too high, which passes, but is no better than guessing one value for all (rev-vdW-DF2 was 30% off, mostly too low, and misses). Without Au and Ag r²SCAN+rVV10's error is 32%, which would miss. The 31 on bare oxides and graphite were 18% off, which passes (rev-vdW-DF2 was 29% off, and misses). The 20 prefactors of desorption were 1.5 decades off, mostly too high, which only just passes, but is no better than guessing one value for all. The 16 free-energy barriers to a first reaction on metals were 26% off, mostly too low, which misses (rev-vdW-DF2 was 26% off, mostly too low, and misses). The 14 free-energy barriers to a layer's decomposition on metals were 51% off, mostly too high, which misses, and is no better than guessing one value for all (rev-vdW-DF2 was 50% off, and misses). The worst was four times too high, in a perfect layer that left its fragments no free site, and 3 more layers gave no value. The 10 chances that a precursor reacts at a collision were 4.2 decades off, too high in 8, which misses, and is no better than guessing one value for all (rev-vdW-DF2 was 4.0 decades off, too high in 8, and misses). About half of those references are our estimates from the dose that saturates a face, whereas the calculation is for its best site. The 12 chances that H₂ or CH₄ reacts at a collision with a metal were 1.6 decades off, too high in 12, which passes (rev-vdW-DF2 was 1.0 decades off, too high in 10, and passes). The 43 full layers' densities were 27% off, which misses. On metals the outcome was right for 42 of 43 molecules that react on heating, and 18 of 27 that leave whole, which misses. Another 5 of its slowest cases hadn't ended. No rate was checked for a precursor of Mo, Ru or Hf, on a native oxide, or for any precursor on a layer.", "Of 30 random early layers that were searched again, twice as hard and from another seed, 28 (nine on conductors) were compared in r²SCAN+rVV10, as the other two had since been given another form. The full layer's count changed in 10 (36%), by one molecule in seven and by two in three, so its density is rough. At the same coverage the mean energy of adding moved by 0.05 eV on average (4% of its mean size), either way. The first molecule's moved by over 0.1 eV in five, and by 0.69 eV (32%) at most.", "This is one patch of 1.2 nm² of one glass, whose sites differ from each other and from other patches'.", "Every molecule takes one form, that of the first on the clean face, and counts only if it lies about as close to the face as that. Later reactions, such as further bonds to the face or cross-links, are left out, as are the barriers to adding each molecule. The cell holds a whole number of molecules, so the density comes in steps of 0.84 per nm². A real layer has disorder and gaps that so small a cell can't show.", "Energies are electronic ones, extrapolated to no smearing, with no zero-point, thermal or entropy terms and no spin–orbit coupling. They hold for this slab and coverage, and the slab's size wasn't varied for this case.", "These are calculated steps on ideal slabs, and no forecast of whether or where a film grows, even where the methods agree. A rule that we built on such steps called 22 of 50 published cases of selective deposition rightly (44%), where always saying “no selectivity” gets 25."], "coverages": {"about": "An energy of adding is the equation's, for each molecule that was added since the row before, and is negative where that is favourable. Heights are those of each molecule's top atom above the clean face's four highest heavy atoms. The hidden share and the widest opening (a circle's diameter) are of the molecules' van der Waals spheres, seen from straight above. The spacing is the mean distance to the nearest molecule's foot. Charges are Bader's, for each molecule's largest fragment. All but the energies are r²SCAN+rVV10's.", "in_order": [{"molecules": 0, "per_nm2": 0.0, "protons_on_the_face": {"O–H": 8}, "dipole_e_Å": 0.45, "levels_from_the_vacuum_eV": {"highest_filled": -5.68, "lowest_empty": -1.4}}, {"molecules": 1, "per_nm2": 0.8, "energy_of_adding_eV": {"r²SCAN+rVV10": -0.5, "rev-vdW-DF2": -0.4, "optB88-vdW": -0.48, "HSE06-D3(BJ)": -0.64, "ωB97M-V": -0.46}, "bonds_to_the_face": {"N–Hf": {"for_each_molecule": 2.0, "mean_Å": 2.32}}, "hydrogen_bonds": {"the face's O–H to its N": {"for_each_molecule": 1.0, "mean_Å": 2.07}}, "heights_Å": [4.4], "spacing_Å": 10.8, "hidden_share": 0.21, "widest_opening_Å": 7.9, "charge_e": -0.72, "protons_on_the_face": {"O–H": 7}, "dipole_e_Å": 0.38, "levels_from_the_vacuum_eV": {"highest_filled": -5.87, "lowest_empty": -2.35}}, {"molecules": 2, "per_nm2": 1.7, "bonds_to_the_face": {"N–Hf": {"for_each_molecule": 1.5, "mean_Å": 2.31}}, "hydrogen_bonds": {"the face's O–H to its N": {"for_each_molecule": 1.5, "mean_Å": 1.95}}, "heights_Å": [4.9, 5.5], "spacing_Å": 5.4, "hidden_share": 0.46, "widest_opening_Å": 5.8, "charge_e": -0.73, "protons_on_the_face": {"O–H": 6}, "dipole_e_Å": 0.36, "levels_from_the_vacuum_eV": {"highest_filled": -5.71, "lowest_empty": -2.27}}, {"molecules": 3, "per_nm2": 2.5, "bonds_to_the_face": {"N–Hf": {"for_each_molecule": 1.7, "mean_Å": 2.37}}, "hydrogen_bonds": {"the face's O–H to its N": {"for_each_molecule": 0.7, "mean_Å": 1.65}}, "heights_Å": [2.5, 4.8, 6.6], "spacing_Å": 5.2, "hidden_share": 0.69, "widest_opening_Å": 3.6, "charge_e": -0.74, "protons_on_the_face": {"O–H": 5}, "dipole_e_Å": 0.57, "levels_from_the_vacuum_eV": {"highest_filled": -5.57, "lowest_empty": -2.37}}, {"molecules": 4, "per_nm2": 3.3, "bonds_to_the_face": {"N–Hf": {"for_each_molecule": 1.8, "mean_Å": 2.33}}, "hydrogen_bonds": {"the face's O–H to its N": {"for_each_molecule": 0.2, "mean_Å": 1.59}}, "heights_Å": [2.4, 3.9, 4.2, 6.8], "spacing_Å": 3.7, "hidden_share": 0.87, "widest_opening_Å": 1.6, "charge_e": -0.73, "protons_on_the_face": {"O–H": 4}, "dipole_e_Å": 0.64, "levels_from_the_vacuum_eV": {"highest_filled": -5.44, "lowest_empty": -2.25}}, {"molecules": 5, "per_nm2": 4.2, "is": "the full layer", "bonds_to_the_face": {"N–Hf": {"for_each_molecule": 2.2, "mean_Å": 2.37}}, "heights_Å": [3.6, 4.2, 4.4, 4.7, 6.2], "spacing_Å": 3.4, "hidden_share": 0.95, "widest_opening_Å": 1.5, "charge_e": -0.73, "protons_on_the_face": {"O–H": 3}, "dipole_e_Å": 0.66, "levels_from_the_vacuum_eV": {"highest_filled": -5.12, "lowest_empty": -2.24}}, {"molecules": 6, "per_nm2": 5.0, "is": "one more than the full layer", "bonds_to_the_face": {"N–Hf": {"for_each_molecule": 2.2, "mean_Å": 2.32}}, "heights_Å": [3.9, 4.3, 4.4, 4.6, 5.2, 7.5], "spacing_Å": 3.3, "hidden_share": 0.98, "widest_opening_Å": 0.8, "charge_e": -0.71, "protons_on_the_face": {"O–H": 2}, "dipole_e_Å": 0.84, "levels_from_the_vacuum_eV": {"highest_filled": -4.93, "lowest_empty": -2.06}}]}, "full_layer": {"criterion": "By our own criterion the layer is full once further molecules would each gain over 0.5 eV less than the first, on average. That is the least limit that we use.", "molecules": 5, "per_nm2": 4.2, "count_by_each_method_among_the_listed_coverages": {"r²SCAN+rVV10": 5, "rev-vdW-DF2": 5, "optB88-vdW": 5, "HSE06-D3(BJ)": 5, "ωB97M-V": 5}}, "values": [{"quantity": "the energy of adding the first molecule", "eV": {"r²SCAN+rVV10": -0.5, "rev-vdW-DF2": -0.4, "optB88-vdW": -0.48, "HSE06-D3(BJ)": -0.64, "ωB97M-V": -0.46}, "agreement": "The slab's 5 methods with dispersion agree on the sign, and span 0.24 eV, or 48% of r²SCAN+rVV10's value."}, {"quantity": "the mean energy of adding a molecule, up to the full layer", "eV": {"r²SCAN+rVV10": -0.38, "rev-vdW-DF2": -0.32, "optB88-vdW": -0.5, "HSE06-D3(BJ)": -0.52, "ωB97M-V": -0.47}, "agreement": "The slab's 5 methods with dispersion agree on the sign, and span 0.20 eV, or 53% of r²SCAN+rVV10's value."}], "structure": {"about": "The full layer as r²SCAN+rVV10 relaxed it, in Å, without the hydrogens on carbon. The vacuum lies along +z.", "cell_in_the_plane": [[11.05, 0.0], [-0.3, 10.82]], "molecules": ["C 6.73 3.28 22.63; C 7.33 4.51 22.98; C 7.15 5.65 22.24; C 6.34 5.55 21.10; N 5.98 6.48 20.17; N 5.20 5.84 19.34; N 5.02 4.54 19.62; C 5.73 4.31 20.75; C 5.93 3.15 21.52", "C 9.77 1.48 20.31; C 10.96 0.90 19.81; C 11.51 1.30 18.61; C 10.84 2.32 17.92; N 11.15 2.99 16.79; N 10.13 3.84 16.57; N 9.19 3.78 17.48; C 9.61 2.84 18.38; C 9.07 2.43 19.60", "C -0.20 4.63 21.46; C 1.07 4.01 21.51; C 2.04 4.25 20.55; C 1.72 5.14 19.52; N 2.40 5.59 18.43; N 1.56 6.44 17.79; N 0.41 6.58 18.39; C 0.45 5.77 19.49; C -0.52 5.52 20.45", "C 8.24 -1.56 20.81; C 8.97 -2.03 19.71; C 8.74 -1.59 18.42; C 7.74 -0.61 18.27; N 7.27 0.07 17.19; N 6.35 0.95 17.66; N 6.21 0.88 18.94; C 7.04 -0.11 19.38; C 7.26 -0.60 20.67", "C 2.95 9.36 21.06; C 3.07 10.77 21.01; C 3.25 11.43 19.81; C 3.27 10.66 18.65; N 3.39 11.00 17.34; N 3.25 9.84 16.66; N 3.10 8.80 17.42; C 3.10 9.25 18.70; C 2.96 8.58 19.93"], "atoms_of_the_face_that_they_are_bonded_to": "Hf 4.41 5.13 17.41; Hf 10.35 5.15 14.66; Hf 2.28 10.12 14.63; Hf 7.95 0.22 15.11; Hf 4.80 1.84 16.01; Hf 1.84 3.21 15.14; Hf 1.93 7.02 15.57"}, "run_times": ["search for a layer's packing with the learned potential PET-MAD and D3(BJ), 7 runs (118 to 196 atoms): 343 to 534 s each on 32 vCPUs (AMD EPYC).", "r²SCAN+rVV10 relaxation, with the learned potential PET-MAD choosing the steps, 3 runs (105 to 149 atoms): 23 to 417 s each on 16 vCPUs (AMD EPYC, Intel Xeon).", "r²SCAN+rVV10 single point, with a search for lower electronic states, 9 runs (105 to 171 atoms): 97 to 690 s each on 16 vCPUs (AMD EPYC, Intel Xeon).", "anneals by molecular dynamics, and relaxations with a learned potential, and not DFT, 6 runs (116 to 171 atoms): 127 to 154 s each on one shared H100.", "r²SCAN+rVV10 start of a relaxation, with the learned potential PET-MAD choosing the steps, 30 runs (116 to 171 atoms): 48 to 483 s each on 16 vCPUs (AMD EPYC, Intel Xeon).", "r²SCAN+rVV10 relaxation of a molecule in the DFT code, with the learned potential PET-MAD choosing the steps, 2 runs (3 to 14 atoms): 18 to 26 s each on 8 vCPUs (AMD EPYC, Intel Xeon).", "r²SCAN+rVV10 single point of a molecule in the DFT code, with a search for lower electronic states, 2 runs (3 to 14 atoms): 53 to 54 s each on 8 vCPUs (AMD EPYC, Intel Xeon).", "search for a layer's weakest molecule with the learned potential PET-MAD and D3(BJ) (170 atoms): 93 s on 16 vCPUs (Intel Xeon).", "rev-vdW-DF2 single point, with a search for lower electronic states, 8 runs (105 to 171 atoms): 49 to 203 s each on 16 vCPUs (AMD EPYC, Intel Xeon).", "optB88-vdW single point, with a search for lower electronic states, 8 runs (105 to 171 atoms): 69 to 175 s each on 16 vCPUs (AMD EPYC, Intel Xeon).", "HSE06-D3(BJ) single point, with a search for lower electronic states (105 atoms): 21 s on one H200.", "ωB97M-V single point, with a search for lower electronic states (105 atoms): 47 s on one H200.", "HSE06-D3(BJ) single point, with a search for lower electronic states, 7 runs (116 to 171 atoms): 477 to 1,636 s each on 16 vCPUs (AMD EPYC, Intel Xeon).", "ωB97M-V single point, with a search for lower electronic states, 7 runs (116 to 171 atoms): 2,089 to 5,708 s each on 16 vCPUs (AMD EPYC, Intel Xeon).", "rev-vdW-DF2 single point of a molecule in the DFT code, with a search for lower electronic states, 2 runs (3 to 14 atoms): 29 to 32 s each on 8 vCPUs (AMD EPYC, Intel Xeon).", "optB88-vdW single point of a molecule in the DFT code, with a search for lower electronic states, 2 runs (3 to 14 atoms): 28 to 32 s each on 8 vCPUs (AMD EPYC, Intel Xeon).", "HSE06-D3(BJ) single point of a molecule in the DFT code, with a search for lower electronic states, 2 runs (3 to 14 atoms): 34 to 41 s each on 8 vCPUs (AMD EPYC, Intel Xeon).", "ωB97M-V single point of a molecule in the DFT code, with a search for lower electronic states, 2 runs (3 to 14 atoms): 98 to 151 s each on 8 vCPUs (AMD EPYC, Intel Xeon)."]}